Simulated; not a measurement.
{"formula": "La3TaO7", "space_group": "P-1", "property": "relaxed structure and formation energy", "method": {"name": "r²SCAN", "program": "dft", "known_error": "On oxides and halides in our tests, it missed measured formation enthalpies by 0.07 eV per atom and volumes by 1% on average. Its competing phases and elements may have used any of our builds. Put on one zero, their energies agreed within 0.13 meV per atom in nine of ten, but about one magnetic run in fifty ended in another state."}, "notes": ["A learned potential took the relaxation's first steps, and DFT finished it. No distortion of lower symmetry was looked for, except any that an order of spins or orbitals brings, so the crystal may be unstable against one.", "The values with spin–orbit coupling rest on a further run, with no atom moved. All the others leave it out.", "The hull is built from a list of measured and predicted phases of these elements, in the same method. Most of those were relaxed by a learned potential and then loosely by DFT, which in a few left the potential's cell as it was.", "In our tests the cohesive energies of 22 transition metals missed by 0.4 eV per atom on average, and a compound carries its elements' errors in proportion.", "A label such as La1 counts that element's sites, in the structure's order.", "The formation energy is relative to double hcp La, bcc Ta and O₂ molecules.", "In a wide-gap oxide of Ti, V, Nb, Ta, Mo or W, the gap in r²SCAN is typically 0 to 15% below the measured edge of absorption, by our tests."], "values": {"formation_energy_eV_per_atom": -3.637, "energy_above_hull_meV_per_atom": 9, "cohesive_energy_eV_per_atom": 7.24, "band_gap_eV": 4.11, "gap_is_direct": false, "least_direct_gap_eV": 4.12, "density_g_per_cm3": 7.02, "volume_Å3_per_atom": 15.27, "magnetic_order": "none", "formation_energy_with_spin_orbit_eV_per_atom": -3.637, "band_gap_with_spin_orbit_eV": 4.07, "least_direct_gap_with_spin_orbit_eV": 4.08, "dimensions_of_bonding": 3, "is_polar": false, "nearest_neighbours_Å": {"Ta–O": 1.98, "La–O": 2.32}, "neighbours": {"La1 and La2": "7 O at 2.36 to 2.70 Å [more O from 3.42 Å]", "La3": "7 O at 2.32 to 2.65 Å", "Ta1 and Ta2": "6 O at 1.98 to 2.03 Å [TaO₆ octahedron, angles 85 to 95°]", "O1": "2 Ta at 2.00 and 2.01 Å (157° apart) and 1 La at 2.65 Å", "O2, O3, O4 and O5": "1 Ta at 1.98 to 2.03 Å and 3 La at 2.47 to 2.70 Å", "O6 and O7": "4 La at 2.32 to 2.44 Å"}, "shortest_distances_of_other_pairs_Å": {"La–Ta": 3.62, "La–La": 3.76, "Ta–Ta": 3.93}, "lowest_mixture_of_other_formulas": [{"formula": "LaTaO4", "space_group": "P2_1/c", "share_of_atoms": 0.545, "formation_energy_eV_per_atom": -3.521, "structure_is_from": "the Materials Project"}, {"formula": "La2O3", "space_group": "P-3m1", "share_of_atoms": 0.455, "formation_energy_eV_per_atom": -3.683, "structure_is_from": "the Materials Project"}], "energy_above_that_mixture_meV_per_atom": -43}, "measured": ["Measured on La3TaO7 (orthorhombic weberite, Cmcm): band gap 4.6 eV."], "structure": {"cell": {"a": 6.676, "b": 6.736, "c": 7.867, "alpha": 73.07, "beta": 89.94, "gamma": 83.23}, "sites": [["La", "2i", 0.2541, 0.4673, 0.3861], ["La", "2i", 0.2564, 0.4738, 0.8802], ["La", "2i", 0.4563, 0.9923, 0.2507], ["Ta", "1a", 0, 0, 0], ["Ta", "1b", 0, 0, 0.5], ["O", "2i", 0.0602, 0.9839, 0.2545], ["O", "2i", 0.0785, 0.6875, 0.0667], ["O", "2i", 0.079, 0.6864, 0.5893], ["O", "2i", 0.2804, 0.0662, 0.9556], ["O", "2i", 0.2797, 0.068, 0.5109], ["O", "2i", 0.4377, 0.3534, 0.1622], ["O", "2i", 0.4496, 0.3666, 0.6586]], "relaxed_in": "r²SCAN", "before_relaxation": {"source": "a guess, made by putting other elements into another crystal's structure, and relaxing or resizing it with learned potentials", "space_group": "P-1", "cell": {"a": 6.651, "b": 6.741, "c": 7.865, "alpha": 73.15, "beta": 89.9, "gamma": 83.15}, "sites": [["La", "2i", 0.254, 0.4668, 0.3862], ["La", "2i", 0.2557, 0.4751, 0.8799], ["La", "2i", 0.4581, 0.9925, 0.2505], ["Ta", "1a", 0, 0, 0], ["Ta", "1b", 0, 0, 0.5], ["O", "2i", 0.0576, 0.985, 0.2542], ["O", "2i", 0.0782, 0.6881, 0.0675], ["O", "2i", 0.0795, 0.6876, 0.5882], ["O", "2i", 0.2813, 0.0648, 0.9569], ["O", "2i", 0.2807, 0.0669, 0.5102], ["O", "2i", 0.4374, 0.3539, 0.1617], ["O", "2i", 0.4487, 0.3666, 0.6586]]}}, "notes_on_the_results": {"notes": ["Through their 7 O, La1 and La2 each share edges with 8 La and 1 Ta, and corners with 1 La and 2 Ta. Through its 7 O, La3 shares edges with 6 La and 2 Ta, and corners with 2 La and 2 Ta. Through its 6 O, each Ta shares edges with 4 La, and corners with 6 La and 2 Ta (Ta–O–Ta 157°).", "The crystal lies 9 meV per atom above another structure of this formula, one from the Materials Project in space group Cmcm. That structure has a formation energy of −3.646 eV per atom and 15.0 Å³ per atom, and is listed with 22 atoms in its primitive cell. On its own mesh of k-points, that structure's gap is 4.0 eV in r²SCAN.", "The relaxed crystal is itself among the listed phases, one built by analogy with a form of Gd₃TaO₇.", "No moments survive from a start with parallel spins.", "The band gap is indirect, from a point near k = (0.27, 0.02, 0.03) to the zone-boundary point k = (0.5, 0, 0). At their nearest, the two edges' k-points lie 0.22 Å⁻¹ apart. The least direct gap lies at the zone-boundary point k = (0.5, 0, 0). Here k is in the reciprocal axes of the conventional cell."]}, "run_times": {"relaxation_and_ground_state": ["The learned potential PET-MAD, first guess at the structure, which DFT may not use (22 atoms): 13 s on 4 vCPUs (AMD EPYC).", "r²SCAN single point, 2 runs (22 atoms): 12 s (36 k-points, spin-polarised) and 12 s (120 k-points) on 16 vCPUs (AMD EPYC).", "r²SCAN single point (22 atoms, 18 k-points): 18 s on 4 vCPUs (Intel Xeon).", "r²SCAN relaxation (22 atoms, 36 k-points, 5 steps): 10 s on 16 vCPUs (AMD EPYC).", "r²SCAN single point with band energies, 3 runs (22 atoms, 36 k-points): from 9 s (bands at 15 k-points) to 20 s (bands at 117 k-points) on 16 vCPUs (AMD EPYC), summing to 40 s.", "r²SCAN+SOC single point with band energies (22 atoms, 18 k-points, bands at 12 k-points): 22 s on 16 vCPUs (AMD EPYC).", "Together these used 28 vCPU-minutes."]}}